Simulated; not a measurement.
{"formula": "Li3Ce3TiS8", "space_group": "R-3m", "property": "plasma frequency and Fermi velocity", "method": {"name": "r²SCAN", "program": "The DFT code and BoltzTraP2 26.3.1", "known_error": "In our tests on 28 metals, its plasma frequencies missed the measured ones by 13% in the median and were mostly too high, most of all in the magnets Fe and FeSn, at 1.7 and 2.6 times the measured."}, "notes": ["BoltzTraP2 interpolated the bands from 476 irreducible k-points. The sums over the Fermi surface are at 300 K, without spin–orbit coupling. The plasma frequency is Drude's, unscreened. All electrons are taken to have one mean free path λ, which isn't calculated. Correlations that make electrons heavier are left out.", "These are the figures of the magnetic order that is given, and can change much with that order.", "Where Ce's 4f states lie at the Fermi level, their correlation can make the real velocity and plasma frequency far lower.", "The remaining notes are on the crystal's structure and ground state.", "r²SCAN leaves the 4f electron of trivalent Ce at the Fermi level, which can make an insulator a metal. A partly filled 4f shell has several states in r²SCAN, and a calculation can end in one that is up to 0.1 eV per atom above the lowest.", "r²SCAN can give a metal moments that are too large, or that the real one lacks, and can choose the wrong order."], "caution": "Some of these results are doubtful; see the notes after them.", "structure": {"cell": {"a": 7.997, "c": 18.3}, "sites": [["Li", "9d", 0.5, 0, 0.5], ["Ce", "9e", 0.5, 0, 0], ["Ti", "3a", 0, 0, 0], ["S", "6c", 0, 0, 0.2463], ["S", "18h", 0.147, 0.853, 0.0786]], "relaxed_in": "r²SCAN", "starting_structure": "a calculated one from the Alexandria database"}, "values": {"plasma_frequency_eV": 0.39, "rms_fermi_velocity_1e5_m_per_s": 0.67, "resistivity_times_mean_free_path_1e-16_ohm_m2": 329, "lowest_plasma_frequency_eV": 0.13, "highest_plasma_frequency_eV": 0.47, "resistivity_times_mean_free_path_along_best_axis_1e-16_ohm_m2": 237, "resistivity_times_mean_free_path_along_worst_axis_1e-16_ohm_m2": null, "spin_polarisation_of_current_percent": 99}, "ground_state": {"method": "r²SCAN", "program": "dft", "energy_above_hull_meV_per_atom": 61, "magnetic_order": "ferromagnetic", "kind_of_order_is_decided_in_this_method": false}, "notes_on_the_results": {"notes": ["The plasma frequency is 0.47 eV in the ab plane and 0.13 along c, with a root mean square of 0.39.", "The resistivity times λ is 237 × 10⁻¹⁶ Ω m² in the ab plane and 1400 along c, with a harmonic mean of 329. A product of over 999 isn't given as a value, since it is only rough, and the k-mesh's noise can make it far too low.", "The mean plasma frequency is 0.39 eV for the majority spin and 0.02 eV for the minority spin, which add in squares. In these sums the two spins have 0.29 and 0.00 states per eV and atom. With one relaxation time, the current's spin polarisation is 99%, in favour of the majority spin.", "A plasma frequency under 0.2 eV may be mostly the k-mesh's noise.", "The remaining notes are on the crystal's structure and ground state.", "The magnetic order is undecided, since the states that were compared may fill their orbitals differently."]}, "run_times": {"this_property": ["r²SCAN single point with band energies, 5 runs (15 atoms, 400 k-points, spin-polarised): from 14 min (bands at 320 k-points) to 35 min (bands at 68 k-points) on 16 vCPUs, summing to 2.1 h.", "BoltzTraP2, band interpolation and Boltzmann transport, 3 runs (15 atoms, 9 bands): from 3 s (184 irreducible k-points) to 5 s (476 irreducible k-points) on 4 vCPUs, summing to 12 s.", "Together these used 34 vCPU-hours."]}}